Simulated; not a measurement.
{"formula": "Cu4Au3Zn4", "space_group": "Immm", "property": "relaxed structure and formation energy", "method": {"name": "r²SCAN", "program": "our DFT code", "known_error": "On alloys and other crystals with few anions or none in our tests, it missed measured formation enthalpies by 0.05 eV per atom and volumes by 1.5% on average. Its competing phases and elements may have used any of our builds. Put on one zero, their energies agreed within 0.13 meV per atom in nine of ten, but about one magnetic run in fifty ended in another state."}, "notes": ["A learned potential took the relaxation's first steps, and DFT finished it. No distortion of lower symmetry was looked for, except any that an order of spins or orbitals brings, so the crystal may be unstable against one.", "The values with spin–orbit coupling rest on a further run, with no atom moved. All the others leave it out. In our tests on six compounds, our DFT code and VASP differed by 0.01 eV per atom on average in the coupling's effect on the formation energy.", "The hull is built from a list of measured and predicted phases of these elements, in the same method. Most of those were relaxed by a learned potential and then loosely by DFT, which in a few left the potential's cell as it was.", "In our tests the cohesive energies of 22 transition metals missed by 0.4 eV per atom on average, and a compound carries its elements' errors in proportion.", "The states at the Fermi level are averaged over about 0.1 eV.", "A label such as Cu1 counts that element's sites, in the structure's order.", "The formation energy is relative to fcc Cu, fcc Au and hcp Zn.", "Our list of phases has no other structure of this formula, so none was compared."], "structure": {"cell": {"a": 2.745, "b": 4.232, "c": 26.458}, "sites": [["Cu", "4i", 0, 0, 0.4544], ["Cu", "4j", 0.5, 0, 0.1841], ["Au", "2a", 0, 0, 0], ["Au", "4j", 0.5, 0, 0.3617], ["Zn", "4i", 0, 0, 0.2666], ["Zn", "4j", 0.5, 0, 0.0917]], "relaxed_in": "r²SCAN", "before_relaxation": {"source": "a calculated one from the Alexandria database", "space_group": "Immm", "cell": {"a": 2.774, "b": 4.293, "c": 26.944}, "sites": [["Cu", "4i", 0, 0, 0.4546], ["Cu", "4j", 0.5, 0, 0.1842], ["Au", "2a", 0, 0, 0], ["Au", "4j", 0.5, 0, 0.3617], ["Zn", "4i", 0, 0, 0.2667], ["Zn", "4j", 0.5, 0, 0.0921]]}}, "values": {"formation_energy_eV_per_atom": -0.084, "energy_above_hull_meV_per_atom": 72, "cohesive_energy_eV_per_atom": 2.97, "band_gap_eV": 0.0, "states_at_fermi_level_per_eV_per_atom": 0.24, "unenhanced_sommerfeld_coefficient_mJ_per_K2_per_mol_of_atoms": 0.57, "density_g_per_cm3": 11.96, "volume_Å3_per_atom": 13.97, "magnetic_order": "none", "formation_energy_with_spin_orbit_eV_per_atom": -0.094, "band_gap_with_spin_orbit_eV": 0.0, "states_at_fermi_level_with_spin_orbit_per_eV_per_atom": 0.25, "dimensions_of_bonding": 3, "is_polar": false, "nearest_neighbours_Å": {"Cu–Cu": 2.41, "Cu–Zn": 2.44, "Au–Au": 2.75}, "neighbours": {"Cu1": "3 Cu (1 at 2.41 and 2 at 2.75 Å), 2 Zn at 2.44 Å and 6 Au (4 at 2.80 and 2 at 2.81 Å)", "Cu2": "5 Zn (1 at 2.44, 2 at 2.49 and 2 at 2.58 Å), 2 Cu at 2.75 Å and 4 Au at 2.80 Å", "Au1": "2 Au at 2.75 Å, 4 Zn at 2.79 Å and 8 Cu at 2.80 Å", "Au2": "2 Au at 2.75 Å, 6 Cu (4 at 2.80 and 2 at 2.81 Å) and 6 Zn (4 at 2.81 and 2 at 2.87 Å)", "Zn1": "4 Cu (2 at 2.49 and 2 at 2.58 Å), 6 Zn (4 at 2.67 and 2 at 2.75 Å) and 2 Au at 2.87 Å [anticuboctahedron]", "Zn2": "3 Cu at 2.44 Å, 2 Zn at 2.75 Å and 6 Au (2 at 2.79 and 4 at 2.81 Å)"}, "lowest_mixture_of_other_formulas": [{"formula": "AuZn", "space_group": "P2_13", "share_of_atoms": 0.455, "formation_energy_eV_per_atom": -0.232, "structure_is_by_analogy": true}, {"formula": "Cu3Zn", "space_group": "I4/mmm", "share_of_atoms": 0.364, "formation_energy_eV_per_atom": -0.076, "structure_is_by_analogy": true}, {"formula": "Cu2AuZn", "space_group": "P4/mmm", "share_of_atoms": 0.182, "formation_energy_eV_per_atom": -0.124, "structure_is_from": "Alexandria"}], "energy_above_that_mixture_meV_per_atom": 72}, "notes_on_the_results": {"notes": ["The AuZn in the mixture lies 10 meV per atom below a measured form, which is in space group Pm-3m (COD 1510322).", "No lower state came from starting with parallel spins."]}, "run_times": {"relaxation_and_ground_state": ["The learned potential PET-MAD, first guess at the structure, which DFT may not use (11 atoms): 17 s on 4 vCPUs (Intel Xeon).", "Our DFT code, r²SCAN single point, 5 runs (11 atoms): from 16 s (240 k-points, light settings) to 41 s (576 k-points) on 4 vCPUs (Intel Xeon), summing to 2.1 min.", "Our DFT code, r²SCAN relaxation, 2 runs (11 atoms, 4 steps): 9 s (576 k-points) and 10 s (240 k-points) on 16 vCPUs.", "Our DFT code, r²SCAN single point with band energies (11 atoms, 320 k-points, bands at 272 k-points): 31 s on 16 vCPUs (Intel Xeon).", "Our DFT code, r²SCAN single point with density of states (11 atoms, 144 k-points, 1,152-point k-mesh for the density of states): 12 s on 16 vCPUs (Intel Xeon).", "Our DFT code, r²SCAN+SOC single point with density of states (11 atoms, 144 k-points, 1,152-point k-mesh for the density of states): 56 s on 16 vCPUs (Intel Xeon).", "Together these used 41 vCPU-minutes."]}}